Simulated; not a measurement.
{"formula": "Mn9Fe4O24", "space_group": "Cm", "property": "effective masses", "method": {"name": "r²SCAN+U without spin–orbit coupling or phonons, as the bare bands' conductivity masses, averaged over each edge's carriers at 300 K", "program": "The DFT code and BoltzTraP2 26.3.1"}, "notes": ["A carrier's mass is the harmonic mean over directions.", "The distance to the next band is the least at one k-point, among the states within 0.1 eV of the edge.", "A density-of-states mass is that of one band with both spins which would hold as many carriers.", "The moments are held in their order, which a real crystal may have lost at 300 K. Another order, even of nearly the same energy, can halve or double a heavy mass.", "Values are capped at 50 mₑ. A heavier mass is only rough, and the interpolation's noise can make it far too light.", "These masses can depend strongly on the U, and with the same U two codes differed by a quarter in one of our tests. Real carriers in such a crystal may hop as small polarons, which are left out.", "Coordinates of k are in the reciprocal axes of the conventional cell.", "The remaining notes are on the crystal's structure and ground state.", "In our tests on oxides, the gap in r²SCAN with a U missed measured ones by 0.5 eV on average, and was about as often too wide as too narrow.", "r²SCAN+U can choose the wrong magnetic order, or give one to a crystal that really has none."], "caution": "Some of these results are doubtful; see the notes after them.", "values": {"electron_mass_mₑ": 2.9, "electron_masses_by_direction_mₑ": {"along c": 1.9, "along b": 2.1, "normal to the bc plane": 43}, "electron_density_of_states_mass_mₑ": 2.4, "effective_density_of_conduction_states_at_300_K_per_cm3": 9.6e+19, "conduction_bottom_at": "zone-boundary point k = (0.5, 0.5, −0.5)", "distance_to_the_next_conduction_band_of_its_spin_eV": 0.1, "distance_to_the_conduction_bottom_of_the_other_spin_eV": 0.07, "hole_mass_mₑ": 3.0, "hole_masses_by_direction_mₑ": {"along b": 1.6, "along c": 2.6, "normal to the bc plane": "over 50"}, "hole_density_of_states_mass_mₑ": 2.2, "effective_density_of_valence_states_at_300_K_per_cm3": 8.1e+19, "valence_top_at": "Γ", "distance_to_the_next_valence_band_of_its_spin_eV": 0.07, "distance_to_the_valence_top_of_the_other_spin_eV": 0.52}, "structure": {"cell": {"a": 25.131, "b": 5.799, "c": 5.784, "beta": 102.94}, "sites": [["Mn", "2a", 0, 0, 0], ["Mn", "2a", 0.0004, 0, 0.499], ["Mn", "2a", 0.3325, 0, 0.8289], ["Mn", "2a", 0.6623, 0, 0.6606], ["Mn", "2a", 0.6628, 0, 0.1566], ["Mn", "4b", 0.0819, 0.2494, 0.3289], ["Mn", "4b", 0.4194, 0.2484, 0.6693], ["Fe", "2a", 0.3372, 0, 0.307], ["Fe", "2a", 0.7909, 0, 0.5388], ["Fe", "4b", 0.2477, 0.2376, 0.9923], ["O", "2a", 0.0776, 0, 0.1081], ["O", "2a", 0.0778, 0, 0.542], ["O", "2a", 0.2559, 0, 0.2296], ["O", "2a", 0.2573, 0, 0.7584], ["O", "2a", 0.412, 0, 0.8736], ["O", "2a", 0.417, 0, 0.4571], ["O", "2a", 0.5856, 0, 0.5505], ["O", "2a", 0.5861, 0, 0.1151], ["O", "2a", 0.743, 0, 0.7443], ["O", "2a", 0.7447, 0, 0.2322], ["O", "2a", 0.9234, 0, 0.4563], ["O", "2a", 0.9231, 0, 0.8905], ["O", "4b", 0.0043, 0.2166, 0.2539], ["O", "4b", 0.1587, 0.2829, 0.4045], ["O", "4b", 0.1669, 0.29, 0.9125], ["O", "4b", 0.3309, 0.2243, 0.0483], ["O", "4b", 0.3391, 0.2391, 0.5821], ["O", "4b", 0.4961, 0.2822, 0.7466]], "relaxed_in": "r²SCAN+U (U = 1.7 eV on Mn and 2.5 eV on Fe)", "starting_structure": "a calculated one from the Alexandria database"}, "ground_state": {"method": "r²SCAN+U", "program": "dft", "energy_above_hull_meV_per_atom": 99, "magnetic_order": "ferrimagnetic"}, "notes_on_the_results": {"notes": ["Holes, whose edge lies at Γ: 1.64 mₑ along b, 2.58 along c and 3100 normal to the bc plane, with a harmonic mean of 3.01. Their density-of-states mass, that of one band with both spins which would hold as many carriers as all their valleys do, is 2.18 mₑ. At the edge's own wavevector, the next band of its spin lies 0.12 eV lower. Among the states within 0.1 eV of the edge, that vertical distance falls to about 0.07 eV. The other spin's edge lies about 0.52 eV lower.", "HSE06 puts the conduction bottom at Γ, so the electrons' masses may differ from these.", "The gap of these bands, 1.39 eV, is well under HSE06's, 2.37, but HSE06 can overstate the gaps of such compounds, so either may be the nearer."], "on_the_method": {"known_error": "We have no test on magnets or on bands as narrow as its holes', whose masses depend strongly on the functional and the U, and whose real carriers often hop as small polarons."}}, "run_times": {"this_property": ["r²SCAN+U single point with band energies, 10 runs (37 atoms, 100 k-points, spin-polarised): from 1.7 min (bands at 1 k-point) to 6.8 min (bands at 160 k-points) on 16 vCPUs, summing to 44 min.", "BoltzTraP2, band interpolation and Boltzmann transport (37 atoms, 16 bands, 537 irreducible k-points): 8 s on 4 vCPUs (AMD EPYC).", "Together these used 12 vCPU-hours."]}}